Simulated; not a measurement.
{"formula": "CrNiSi", "space_group": "P-62m", "property": "plasma frequency and Fermi velocity", "method": {"name": "r²SCAN", "program": "The DFT code and BoltzTraP2 26.3.1", "known_error": "In our tests on 28 metals, its plasma frequencies missed the measured ones by 13% in the median and were mostly too high, most of all in the magnets Fe and FeSn, at 1.7 and 2.6 times the measured."}, "notes": ["BoltzTraP2 interpolated the bands from 686 irreducible k-points. The sums over the Fermi surface are at 300 K, without spin–orbit coupling, averaged over magnetic domains. The plasma frequency is Drude's, unscreened. All electrons are taken to have one mean free path λ, which isn't calculated. Correlations that make electrons heavier are left out.", "These are the figures of the magnetic order that is given, and can change much with that order.", "The remaining notes are on the crystal's structure and ground state.", "r²SCAN puts the magnetic metals Cr, Fe and Co too low in energy beside many of their compounds, so one that has been made can seem unstable, most of all where that element is among its competing phases.", "A non-collinear magnetic order, of which none was calculated, may be lower.", "r²SCAN can give a metal moments that are too large, or that the real one lacks, and can choose the wrong order.", "r²SCAN's large moments on Cr made several metals' volumes over 5% too large in our tests."], "caution": "The crystal's structure or ground state is in some doubt; see the notes after the results.", "values": {"plasma_frequency_eV": 1.8, "rms_fermi_velocity_1e5_m_per_s": 2.03, "resistivity_times_mean_free_path_1e-16_ohm_m2": 34.9, "lowest_plasma_frequency_eV": 1.11, "highest_plasma_frequency_eV": 2.7, "resistivity_times_mean_free_path_along_best_axis_1e-16_ohm_m2": 18.4, "resistivity_times_mean_free_path_along_worst_axis_1e-16_ohm_m2": 63.7}, "structure": {"cell": {"a": 5.9, "c": 3.652}, "sites": [["Cr", "3f", 0.4252, 0, 0], ["Ni", "3g", 0.7536, 0, 0.5], ["Si", "1a", 0, 0, 0], ["Si", "2d", "1/3", "2/3", 0.5]], "relaxed_in": "r²SCAN", "starting_structure": "a calculated one from the Open Quantum Materials Database"}, "ground_state": {"method": "r²SCAN", "program": "dft", "energy_above_hull_meV_per_atom": 20, "magnetic_order": "antiferromagnetic"}, "notes_on_the_results": {"notes": ["The plasma frequency is 1.11 eV in the ab plane and 2.70 along c, with a root mean square of 1.80. On their own k-mesh, these sums have 0.37 states per eV and atom at the Fermi level.", "The resistivity times λ is 63.7 × 10⁻¹⁶ Ω m² in the ab plane and 18.4 along c, with a harmonic mean of 34.9.", "The remaining notes are on the crystal's structure and ground state.", "The crystal lies 20 meV per atom above another structure of this formula, one from the Materials Project in space group Pnma.", "In its magnetic order, a distortion strains the crystal by up to 0.7% and shifts atoms by up to 0.05 Å, which is averaged out in the structure that is given."]}, "run_times": {"this_property": ["r²SCAN single point with band energies, 6 runs (18 atoms, 700 k-points, spin-polarised): from 2.2 min (bands at 267 k-points) to 3.8 min (bands at 320 k-points) on 16 vCPUs (Intel Xeon), summing to 18 min.", "BoltzTraP2, band interpolation and Boltzmann transport, 3 runs (18 atoms, 16 bands): from 5 s (104 irreducible k-points) to 6 s (686 irreducible k-points) on 4 vCPUs (AMD EPYC), summing to 16 s.", "Together these used 4.9 vCPU-hours."]}}